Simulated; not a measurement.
{"formula": "Rb3YSc2Se6", "space_group": "C2/m", "property": "Bader charges", "method": {"name": "r²SCAN+rVV10, with Bader's analysis of the density", "program": "our DFT code", "known_error": "In our tests on over 100 crystals, our DFT code's and VASP's mean charges of an element differed by 0.01 e in the median, and by about 0.3 e at most, in perchlorates, where our DFT code's match a calculation with all the electrons."}, "notes": ["A Bader charge is not an oxidation state: in a salt it's usually smaller, and in an alloy it also counts how the atoms share the space.", "Our own script averages the atoms' charges, and gives any maximum of the density on a bond between two like atoms of a non-metal or metalloid to those atoms.", "The remaining notes are on the crystal's structure and ground state.", "The gap in r²SCAN+rVV10 is typically 20 to 30% too narrow, by our tests."], "structure": {"cell": {"a": 7.042, "b": 12.2, "c": 8.206, "beta": 106.64}, "sites": [["Rb", "2a", 0, 0, 0], ["Rb", "4g", 0, 0.3366, 0], ["Y", "2d", 0, 0.5, 0.5], ["Sc", "4h", 0, 0.167, 0.5], ["Se", "4i", 0.218, 0, 0.6901], ["Se", "8j", 0.2366, 0.3273, 0.6915]], "relaxed_in": "r²SCAN+rVV10", "starting_structure": "a calculated one from the Alexandria database"}, "values": {"mean_charges_e": {"Rb": 0.78, "Y": 1.97, "Sc": 1.83, "Se": -1.33}, "mean_basin_volumes_Å3": {"Rb": 27.4, "Y": 15.2, "Sc": 11.1, "Se": 36.4}}, "ground_state": {"method": "r²SCAN+rVV10", "program": "our DFT code", "energy_above_hull_meV_per_atom": 6, "magnetic_order": "none"}, "run_times": {"this_property": ["Our DFT code, r²SCAN+rVV10 single point with Bader charges (12 atoms, 108 k-points): 15 s on 16 vCPUs (Intel Xeon)."]}}